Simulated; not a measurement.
{"formula": "La5MgCo2", "space_group": "Immm", "property": "relaxed structure and formation energy", "method": {"name": "r²SCAN", "program": "dft", "known_error": "On alloys and other crystals with few anions or none in our tests, it missed measured formation enthalpies by 0.05 eV per atom and volumes by 1.5% on average. Its competing phases and elements may have used any of our builds. Put on one zero, their energies agreed within 0.13 meV per atom in nine of ten, but about one magnetic run in fifty ended in another state."}, "notes": ["A learned potential took the relaxation's first steps, and DFT finished it. No distortion of lower symmetry was looked for, except any that an order of spins or orbitals brings, so the crystal may be unstable against one.", "The hull is built from a list of measured and predicted phases of these elements, in the same method. Most of those were relaxed by a learned potential and then loosely by DFT, which in a few left the potential's cell as it was.", "In our tests the cohesive energies of 22 transition metals missed by 0.4 eV per atom on average, and a compound carries its elements' errors in proportion.", "The states at the Fermi level are averaged over about 0.1 eV.", "A label such as La1 counts that element's sites, in the structure's order.", "The formation energy is relative to double hcp La, hcp Mg and ferromagnetic fcc Co (lower in r²SCAN than its usual form).", "Our list of phases has no other structure of this formula, so none was compared.", "r²SCAN puts the magnetic metals Cr, Fe and Co too low in energy beside many of their compounds, so one that has been made can seem unstable, most of all where that element is among its competing phases. In our tests, the formation energies of CoSb, Co₂P, Zr₂Co, HfCo₂, FeGe, FeSi and Cr₃Si lay about 0.1 to 0.2 eV per atom above measured ones, but those of Pt's alloys with Cr or Fe (CrPt₃, FePt, FePt₃ and Fe₃Pt) lay about as far below."], "caution": "Some of these results are doubtful; see the notes after them.", "values": {"formation_energy_eV_per_atom": 0.04, "energy_above_hull_meV_per_atom": 115, "cohesive_energy_eV_per_atom": 3.81, "band_gap_eV": 0.0, "states_at_fermi_level_per_eV_per_atom": 0.9, "unenhanced_sommerfeld_coefficient_mJ_per_K2_per_mol_of_atoms": 2.11, "density_g_per_cm3": 5.97, "volume_Å3_per_atom": 29.11, "magnetic_order": "none", "dimensions_of_bonding": 3, "is_polar": false, "nearest_neighbours_Å": {"La–Co": 2.7, "La–Mg": 3.63}, "neighbours": {"La1": "2 Co at 2.70 Å (180° apart), 8 La at 3.66 Å and 2 Mg at 3.68 Å", "La2": "3 Co (2 at 2.82 and 1 at 3.12 Å), 6 La at 3.56 to 3.74 Å and 2 Mg at 3.63 Å", "Mg": "10 La (8 at 3.63 and 2 at 3.68 Å)", "Co": "7 La (1 at 2.70, 4 at 2.82 and 2 at 3.12 Å)"}, "lowest_mixture_of_other_formulas": [{"formula": "La4Co", "space_group": "I4_1/amd", "share_of_atoms": 0.417, "formation_energy_eV_per_atom": -0.05, "structure_is_from": "Alexandria"}, {"formula": "LaCo", "space_group": "P6_3/mmc", "share_of_atoms": 0.333, "formation_energy_eV_per_atom": -0.07, "structure_is_from": "our own calculations"}, {"formula": "LaMg", "space_group": "Pm-3m", "share_of_atoms": 0.25, "formation_energy_eV_per_atom": -0.125, "structure_is_from": "the Materials Project"}], "energy_above_that_mixture_meV_per_atom": 115}, "structure": {"cell": {"a": 4.159, "b": 7.353, "c": 15.228}, "sites": [["La", "2a", 0, 0, 0], ["La", "8l", 0, 0.2457, 0.3447], ["Mg", "2d", 0.5, 0, 0.5], ["Co", "4i", 0, 0, 0.1774]], "relaxed_in": "r²SCAN", "before_relaxation": {"source": "a calculated one from the Alexandria database", "space_group": "Immm", "cell": {"a": 4.129, "b": 7.364, "c": 15.4}, "sites": [["La", "2a", 0, 0, 0], ["La", "8l", 0, 0.2449, 0.345], ["Mg", "2d", 0.5, 0, 0.5], ["Co", "4i", 0, 0, 0.184]]}}, "notes_on_the_results": {"notes": ["In a separate calculation of its elastic constants at 0 K, a strain lowered the structure's energy, so it came out mechanically unstable. These values are for it undistorted.", "No lower state came from starting with parallel or opposed spins."]}, "run_times": {"relaxation_and_ground_state": ["The learned potential PET-OMat, first guess at the structure, which DFT may not use (8 atoms): 9 s on 4 vCPUs (AMD EPYC).", "r²SCAN single point, 8 runs (8 atoms): from 11 s (192 k-points, light settings) to 46 s (192 k-points, spin-polarised, light settings) on 4 vCPUs (AMD EPYC), summing to 3.3 min.", "r²SCAN single point, 4 runs (16 atoms, spin-polarised, light settings): from 15 s to 27 s (both of those: 96 k-points) on 16 vCPUs (AMD EPYC), summing to 88 s.", "r²SCAN relaxation (8 atoms, 200 k-points, 6 steps): 11 s on 16 vCPUs (AMD EPYC).", "r²SCAN single point with band energies (8 atoms, 192 k-points, bands at 171 k-points): 11 s on 16 vCPUs (AMD EPYC).", "Together these used 43 vCPU-minutes."]}}